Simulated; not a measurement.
{"formula": "Ta2VC2", "space_group": "C2/m", "property": "surface energy and work function", "of": {"face": "(2 0 -1)", "termination": "Ta2C2, with V at 0.26 Å beneath it as cut"}, "method": {"name": "r²SCAN on a slab", "program": "dft", "known_error": "In our r²SCAN tests, work functions were 0.2 eV too low on average and up to 0.7 (37 faces of 16 crystals), and five elements' mean surface energies within 21% of measurement; compounds' are untested."}, "notes": ["The surface stress is rough: in our test on one face of a metal, it went from 0.8 to 1.9 N/m with the mesh and the thickness.", "The slab is bare and stoichiometric. A learned potential (PET-OMat) chose its cut and starting positions, from which r²SCAN relaxed it. A reconstruction may have been missed, and no other thickness was tried.", "The values leave out spin–orbit coupling."], "structure": {"cell": {"a": 9.738, "b": 4.483, "c": 6.009, "beta": 113.35}, "sites": [["Ta", "4i", 0.0163, 0, 0.2637], ["Ta", "4i", 0.3275, 0, 0.9049], ["V", "4i", 0.3515, 0, 0.4006], ["C", "4i", 0.1681, 0, 0.0869], ["C", "4i", 0.4966, 0, 0.7443]], "relaxed_in": "r²SCAN", "starting_structure": "a calculated one from the Alexandria database", "slab": {"atoms": 30, "thickness_A": 13.3, "surface_cell": {"a": 4.48, "b": 6.45, "gamma": 69.7}}}, "values": {"surface_energy_J_per_m2": 2.18, "work_function_eV": 3.92, "tensile_surface_stress_averaged_over_directions_N_per_m": 4.2, "outer_atoms_move_out_from_slab_middle_A": {"C": 0.15, "Ta": -0.1}}, "ground_state": {"method": "r²SCAN", "program": "dft", "energy_above_hull_meV_per_atom": 43, "magnetic_order": "none"}, "notes_on_the_results": {"notes": ["The cut breaks 22.1 Ta–Ta (3.06 to 3.10 Å), 14.7 Ta–C (2.14 to 2.21 Å) and 14.7 Ta–V (3.03 to 3.13 Å) bonds per nm², for the two new faces together."]}, "run_times": {"this_property": ["The learned potential PET-OMat, first guess at the structure, which DFT may not use (10 atoms): 10 s on 4 vCPUs (AMD EPYC).", "The learned potential PET-OMat, screening and relaxations of candidate slabs, 3 runs (at most 112 atoms): from 25 s (1 face) to 2.4 min (15 faces) on 16 vCPUs, summing to 3.5 min.", "r²SCAN relaxation in a fixed cell, 3 runs (cell with vacuum): from 39 s (50 atoms, 24 k-points, 5 steps) to 48 s (30 atoms, 81 k-points, 7 steps) on 16 vCPUs, summing to 2.1 min.", "r²SCAN single point, 6 runs: from 28 s (10 atoms, 2,028 k-points) to 81 s (30 atoms, 169 k-points, cell with vacuum) on 16 vCPUs (AMD EPYC), summing to 4.8 min.", "Together these used 2.8 vCPU-hours.", "These runs were for 3 cuts of its faces together."]}}